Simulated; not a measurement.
{"formula": "CaLaSi2", "space_group": "Pmc2_1", "property": "Bader charges", "method": {"name": "r²SCAN, with Bader's analysis of the density", "program": "our DFT code", "known_error": "In our tests on over 100 crystals, our DFT code's and VASP's mean charges of an element differed by 0.01 e in the median, and by about 0.3 e at most, in perchlorates, where our DFT code's match a calculation with all the electrons."}, "notes": ["A Bader charge is not an oxidation state: in a salt it's usually smaller, and in an alloy it also counts how the atoms share the space.", "Our own script averages the atoms' charges, and gives any maximum of the density on a bond between two like atoms of a non-metal or metalloid to those atoms.", "Electrons between the atoms, as in an electride, count as an atom's unless the density has a maximum there."], "caution": "The crystal's structure or ground state is in some doubt; see the notes after the results.", "values": {"mean_charges_e": {"Ca": 1.32, "La": 1.22, "Si": -1.27}, "mean_basin_volumes_Å3": {"Ca": 15.1, "La": 25.8, "Si": 29.1}}, "structure": {"cell": {"a": 3.952, "b": 5.924, "c": 8.455}, "sites": [["Ca", "2a", 0, 0.1364, 0], ["La", "2b", 0.5, 0.3547, 0.3613], ["Si", "2a", 0, 0.3716, 0.6474], ["Si", "2b", 0.5, 0.1383, 0.7128]], "relaxed_in": "r²SCAN", "starting_structure": "a calculated one from the Alexandria database"}, "ground_state": {"method": "r²SCAN", "program": "our DFT code", "energy_above_hull_meV_per_atom": 37, "magnetic_order": "ferromagnetic", "kind_of_order_is_decided_in_this_method": false}, "notes_on_the_results": {"notes": ["The remaining notes are on the crystal's structure and ground state.", "The magnetic order is undecided, since a rougher run with opposed spins, which are slight within the atomic spheres, ended near or below parallel spins and wasn't followed up. DFT often gives a metal weak moments that the real one lacks, so this one's may not be real."]}, "run_times": {"this_property": ["Our DFT code, r²SCAN single point with Bader charges (8 atoms, 432 k-points, spin-polarised): 38 s on 16 vCPUs (AMD EPYC)."]}}